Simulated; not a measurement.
{"series": "on bare Ge(100), with buckled dimers (p(2×2)): MCl₃ dissociates at its bond to Cl", "what_changes": "the central atom M", "about": "These values are gathered from the members' own records, and the series may have further members that aren't given here. A pair of members is compared in the methods that have both. The methods disagree on it if two put it in opposite orders, each by more than any stated margin, and it's otherwise too close to tell if one is within that margin. Signs are counted likewise. A percentage is null where the mean size is within the margin. Agreement between methods doesn't show that they're right.", "quantities": [{"quantity": "the barrier from the lowest earlier minimum on the surface to the saddle, in eV", "methods_and_checks": ["Plane-wave PAW DFT on slabs in the DFT code, with no zero-point terms. A learned potential proposed the structures, r²SCAN+rVV10 converged them, and any other method is a single point on those. This sort of step missed our check against measurements. Against 2 measured activation energies of water's and methanol's sticking on Si(001), with zero-point terms added, r²SCAN+rVV10 was off by 0.45 eV on average (123% of their mean size), and too low in each. On the same structures the error was 0.27 eV (74%) in HSE06-D3(BJ), 0.33 eV (92%) in rev-vdW-DF2, 0.15 eV (40%) in RPBE. An apparent activation energy of sticking is only a rough measure of the saddle's energy from the gas. No precursor was checked. RPBE has no dispersion term, so can put a state that dispersion binds, as it does a large adsorbed molecule, far too high. The methods' agreement is therefore also counted without it."], "members": [{"member": "Al (monomer)", "note": "Its own record lists a doubt. Its saddle is very loose, or another motion's.", "r²SCAN+rVV10": 0.55, "HSE06-D3(BJ)": 0.51, "rev-vdW-DF2": 0.52, "RPBE": 0.43}, {"member": "B", "note": "Its own record lists a doubt. In its adsorbed state a bond of the gas is already over 20% longer.", "r²SCAN+rVV10": 0.0, "HSE06-D3(BJ)": 0.01, "rev-vdW-DF2": 0.0, "RPBE": -0.02}], "agreement": {"margin": 0.03, "all methods but RPBE": {"on_each_member's_sign": {"agree": 1, "disagree": 0, "too_close_to_tell": 1}, "on_each_pair's_order": {"agree": 1, "disagree": 0}}, "all methods": {"on_each_member's_sign": {"agree": 1, "disagree": 0, "too_close_to_tell": 1}, "on_each_pair's_order": {"agree": 1, "disagree": 0}}, "HSE06-D3(BJ) against r²SCAN+rVV10": {"on_each_member's_sign": {"agree": 1, "disagree": 0, "too_close_to_tell": 1}, "on_each_pair's_order": {"agree": 1, "disagree": 0}, "mean_difference": -0.015, "mean_absolute_difference_as_percent_of_the_mean_size": 9.1, "mean_absolute_difference_in_changes_between_members_as_percent_of_their_mean_size": 9.1}, "rev-vdW-DF2 against r²SCAN+rVV10": {"on_each_member's_sign": {"agree": 1, "disagree": 0, "too_close_to_tell": 1}, "on_each_pair's_order": {"agree": 1, "disagree": 0}, "mean_difference": -0.015, "mean_absolute_difference_as_percent_of_the_mean_size": 5.5, "mean_absolute_difference_in_changes_between_members_as_percent_of_their_mean_size": 5.5}, "RPBE against r²SCAN+rVV10": {"on_each_member's_sign": {"agree": 1, "disagree": 0, "too_close_to_tell": 1}, "on_each_pair's_order": {"agree": 1, "disagree": 0}, "mean_difference": -0.07, "mean_absolute_difference_as_percent_of_the_mean_size": 25.5, "mean_absolute_difference_in_changes_between_members_as_percent_of_their_mean_size": 18.2}}}, {"quantity": "the largest rise on the whole way from the reactants to the products, any desorption included, in eV", "methods_and_checks": ["Plane-wave PAW DFT on slabs in the DFT code, with no zero-point terms. A learned potential proposed the structures, r²SCAN+rVV10 converged them, and any other method is a single point on those. This sort of step missed our check against measurements. Against 2 measured activation energies of water's and methanol's sticking on Si(001), with zero-point terms added, r²SCAN+rVV10 was off by 0.45 eV on average (123% of their mean size), and too low in each. On the same structures the error was 0.27 eV (74%) in HSE06-D3(BJ), 0.33 eV (92%) in rev-vdW-DF2, 0.15 eV (40%) in RPBE. An apparent activation energy of sticking is only a rough measure of the saddle's energy from the gas. No precursor was checked. RPBE has no dispersion term, so can put a state that dispersion binds, as it does a large adsorbed molecule, far too high. The methods' agreement is therefore also counted without it."], "members": [{"member": "Al (monomer)", "note": "Its own record lists a doubt. Its saddle is very loose, or another motion's.", "r²SCAN+rVV10": 0.55, "HSE06-D3(BJ)": 0.51, "rev-vdW-DF2": 0.52, "RPBE": 0.55}, {"member": "B", "note": "Its own record lists a doubt. In its adsorbed state a bond of the gas is already over 20% longer.", "r²SCAN+rVV10": 0.0, "HSE06-D3(BJ)": 0.01, "rev-vdW-DF2": 0.0, "RPBE": -0.02}], "agreement": {"margin": 0.03, "all methods but RPBE": {"on_each_member's_sign": {"agree": 1, "disagree": 0, "too_close_to_tell": 1}, "on_each_pair's_order": {"agree": 1, "disagree": 0}}, "all methods": {"on_each_member's_sign": {"agree": 1, "disagree": 0, "too_close_to_tell": 1}, "on_each_pair's_order": {"agree": 1, "disagree": 0}}, "HSE06-D3(BJ) against r²SCAN+rVV10": {"on_each_member's_sign": {"agree": 1, "disagree": 0, "too_close_to_tell": 1}, "on_each_pair's_order": {"agree": 1, "disagree": 0}, "mean_difference": -0.015, "mean_absolute_difference_as_percent_of_the_mean_size": 9.1, "mean_absolute_difference_in_changes_between_members_as_percent_of_their_mean_size": 9.1}, "rev-vdW-DF2 against r²SCAN+rVV10": {"on_each_member's_sign": {"agree": 1, "disagree": 0, "too_close_to_tell": 1}, "on_each_pair's_order": {"agree": 1, "disagree": 0}, "mean_difference": -0.015, "mean_absolute_difference_as_percent_of_the_mean_size": 5.5, "mean_absolute_difference_in_changes_between_members_as_percent_of_their_mean_size": 5.5}, "RPBE against r²SCAN+rVV10": {"on_each_member's_sign": {"agree": 1, "disagree": 0, "too_close_to_tell": 1}, "on_each_pair's_order": {"agree": 1, "disagree": 0}, "mean_difference": -0.01, "mean_absolute_difference_as_percent_of_the_mean_size": 3.6, "mean_absolute_difference_in_changes_between_members_as_percent_of_their_mean_size": 3.6}}}, {"quantity": "the saddle's energy from the gas, in eV", "methods_and_checks": ["Plane-wave PAW DFT on slabs in the DFT code, with no zero-point terms. A learned potential proposed the structures, r²SCAN+rVV10 converged them, and any other method is a single point on those. This sort of step missed our check against measurements. Against 2 measured activation energies of water's and methanol's sticking on Si(001), with zero-point terms added, r²SCAN+rVV10 was off by 0.45 eV on average (123% of their mean size), and too low in each. On the same structures the error was 0.27 eV (74%) in HSE06-D3(BJ), 0.33 eV (92%) in rev-vdW-DF2, 0.15 eV (40%) in RPBE. An apparent activation energy of sticking is only a rough measure of the saddle's energy from the gas. No precursor was checked. RPBE has no dispersion term, so can put a state that dispersion binds, as it does a large adsorbed molecule, far too high. The methods' agreement is therefore also counted without it."], "members": [{"member": "Al (monomer)", "note": "Its own record lists a doubt. Its saddle is very loose, or another motion's.", "r²SCAN+rVV10": -1.23, "HSE06-D3(BJ)": -1.44, "rev-vdW-DF2": -1.0, "RPBE": -0.43}, {"member": "B", "note": "Its own record lists a doubt. In its adsorbed state a bond of the gas is already over 20% longer.", "r²SCAN+rVV10": -0.99, "HSE06-D3(BJ)": -1.07, "rev-vdW-DF2": -0.8, "RPBE": -0.06}], "agreement": {"margin": 0.03, "all methods but RPBE": {"on_each_member's_sign": {"agree": 2, "disagree": 0}, "on_each_pair's_order": {"agree": 1, "disagree": 0}}, "all methods": {"on_each_member's_sign": {"agree": 2, "disagree": 0}, "on_each_pair's_order": {"agree": 1, "disagree": 0}}, "HSE06-D3(BJ) against r²SCAN+rVV10": {"on_each_member's_sign": {"agree": 2, "disagree": 0}, "on_each_pair's_order": {"agree": 1, "disagree": 0}, "mean_difference": -0.145, "mean_absolute_difference_as_percent_of_the_mean_size": 13.1, "mean_absolute_difference_in_changes_between_members_as_percent_of_their_mean_size": 54.2}, "rev-vdW-DF2 against r²SCAN+rVV10": {"on_each_member's_sign": {"agree": 2, "disagree": 0}, "on_each_pair's_order": {"agree": 1, "disagree": 0}, "mean_difference": 0.21, "mean_absolute_difference_as_percent_of_the_mean_size": 18.9, "mean_absolute_difference_in_changes_between_members_as_percent_of_their_mean_size": 16.7}, "RPBE against r²SCAN+rVV10": {"on_each_member's_sign": {"agree": 2, "disagree": 0}, "on_each_pair's_order": {"agree": 1, "disagree": 0}, "mean_difference": 0.865, "mean_absolute_difference_as_percent_of_the_mean_size": 77.9, "mean_absolute_difference_in_changes_between_members_as_percent_of_their_mean_size": 54.2}}}, {"quantity": "the adsorption energy, in eV", "methods_and_checks": ["Plane-wave PAW DFT on slabs in the DFT code, with no zero-point terms. A learned potential proposed the structures, r²SCAN+rVV10 converged them, and any other method is a single point on those. This sort of step missed our check against measurements. Against 2 measured activation energies of water's and methanol's sticking on Si(001), with zero-point terms added, r²SCAN+rVV10 was off by 0.45 eV on average (123% of their mean size), and too low in each. On the same structures the error was 0.27 eV (74%) in HSE06-D3(BJ), 0.33 eV (92%) in rev-vdW-DF2, 0.15 eV (40%) in RPBE. An apparent activation energy of sticking is only a rough measure of the saddle's energy from the gas. No precursor was checked. RPBE has no dispersion term, so can put a state that dispersion binds, as it does a large adsorbed molecule, far too high. The methods' agreement is therefore also counted without it."], "members": [{"member": "Al (monomer)", "note": "Its own record lists a doubt.", "r²SCAN+rVV10": -1.78, "HSE06-D3(BJ)": -1.95, "rev-vdW-DF2": -1.52, "RPBE": -0.85}, {"member": "B", "note": "Its own record lists a doubt. In its adsorbed state a bond of the gas is already over 20% longer.", "r²SCAN+rVV10": -0.99, "HSE06-D3(BJ)": -1.08, "rev-vdW-DF2": -0.8, "RPBE": -0.03}], "agreement": {"margin": 0.03, "all methods but RPBE": {"on_each_member's_sign": {"agree": 2, "disagree": 0}, "on_each_pair's_order": {"agree": 1, "disagree": 0}}, "all methods": {"on_each_member's_sign": {"agree": 1, "disagree": 0, "too_close_to_tell": 1}, "on_each_pair's_order": {"agree": 1, "disagree": 0}}, "HSE06-D3(BJ) against r²SCAN+rVV10": {"on_each_member's_sign": {"agree": 2, "disagree": 0}, "on_each_pair's_order": {"agree": 1, "disagree": 0}, "mean_difference": -0.13, "mean_absolute_difference_as_percent_of_the_mean_size": 9.4, "mean_absolute_difference_in_changes_between_members_as_percent_of_their_mean_size": 10.1}, "rev-vdW-DF2 against r²SCAN+rVV10": {"on_each_member's_sign": {"agree": 2, "disagree": 0}, "on_each_pair's_order": {"agree": 1, "disagree": 0}, "mean_difference": 0.225, "mean_absolute_difference_as_percent_of_the_mean_size": 16.2, "mean_absolute_difference_in_changes_between_members_as_percent_of_their_mean_size": 8.9}, "RPBE against r²SCAN+rVV10": {"on_each_member's_sign": {"agree": 1, "disagree": 0, "too_close_to_tell": 1}, "on_each_pair's_order": {"agree": 1, "disagree": 0}, "mean_difference": 0.945, "mean_absolute_difference_as_percent_of_the_mean_size": 68.2, "mean_absolute_difference_in_changes_between_members_as_percent_of_their_mean_size": 3.8}}}, {"quantity": "the reaction energy, in eV", "methods_and_checks": ["Plane-wave PAW DFT on slabs in the DFT code, with no zero-point terms. A learned potential proposed the structures, r²SCAN+rVV10 converged them, and any other method is a single point on those. This sort of step missed our check against measurements. Against 2 measured activation energies of water's and methanol's sticking on Si(001), with zero-point terms added, r²SCAN+rVV10 was off by 0.45 eV on average (123% of their mean size), and too low in each. On the same structures the error was 0.27 eV (74%) in HSE06-D3(BJ), 0.33 eV (92%) in rev-vdW-DF2, 0.15 eV (40%) in RPBE. An apparent activation energy of sticking is only a rough measure of the saddle's energy from the gas. No precursor was checked. RPBE has no dispersion term, so can put a state that dispersion binds, as it does a large adsorbed molecule, far too high. The methods' agreement is therefore also counted without it."], "members": [{"member": "Al (monomer)", "note": "Its own record lists a doubt.", "r²SCAN+rVV10": -1.41, "HSE06-D3(BJ)": -1.57, "rev-vdW-DF2": -1.09, "RPBE": -0.42}, {"member": "B", "note": "Its own record lists a doubt. In its adsorbed state a bond of the gas is already over 20% longer.", "r²SCAN+rVV10": -1.49, "HSE06-D3(BJ)": -1.57, "rev-vdW-DF2": -1.16, "RPBE": -0.6}], "agreement": {"margin": 0.03, "all methods but RPBE": {"on_each_member's_sign": {"agree": 2, "disagree": 0}, "on_each_pair's_order": {"agree": 0, "disagree": 0, "too_close_to_tell": 1}}, "all methods": {"on_each_member's_sign": {"agree": 2, "disagree": 0}, "on_each_pair's_order": {"agree": 0, "disagree": 0, "too_close_to_tell": 1}}, "HSE06-D3(BJ) against r²SCAN+rVV10": {"on_each_member's_sign": {"agree": 2, "disagree": 0}, "on_each_pair's_order": {"agree": 0, "disagree": 0, "too_close_to_tell": 1}, "mean_difference": -0.12, "mean_absolute_difference_as_percent_of_the_mean_size": 8.3, "mean_absolute_difference_in_changes_between_members_as_percent_of_their_mean_size": 100.0}, "rev-vdW-DF2 against r²SCAN+rVV10": {"on_each_member's_sign": {"agree": 2, "disagree": 0}, "on_each_pair's_order": {"agree": 1, "disagree": 0}, "mean_difference": 0.325, "mean_absolute_difference_as_percent_of_the_mean_size": 22.4, "mean_absolute_difference_in_changes_between_members_as_percent_of_their_mean_size": 12.5}, "RPBE against r²SCAN+rVV10": {"on_each_member's_sign": {"agree": 2, "disagree": 0}, "on_each_pair's_order": {"agree": 1, "disagree": 0}, "mean_difference": 0.94, "mean_absolute_difference_as_percent_of_the_mean_size": 64.8, "mean_absolute_difference_in_changes_between_members_as_percent_of_their_mean_size": 125.0}}}]}